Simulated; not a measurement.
{"series": "A free film of HfO2 with faces that come from the fluorite cube's {100}, 4 layers of cations thick, with its lattice free, bare", "what_changes": "the phase and its face", "about": "These values are gathered from the members' own records, and the series may have further members that aren't given here. A pair of members is compared in the methods that have both. The methods disagree on it if two put it in opposite orders, each by more than any stated margin, and it's otherwise too close to tell if one is within that margin. Signs are counted likewise. A percentage is null where the mean size is within the margin. Agreement between methods doesn't show that they're right.", "quantities": [{"quantity": "the mean surface energy of its two faces, in J/m²", "methods_and_checks": ["Single points, in VASP unless another code is named, on r²SCAN+rVV10 structures that the learned potential PET-MAD searched, at 0 K with static nuclei. One-shot HSE06 is HSE06's energy and levels on r²SCAN+rVV10's orbitals, without self-consistency. r²SCAN+rVV10's bare surface energies, as means over Wulff shapes, against 17 measured on oxides, nearly all by calorimetry on powders: 28% off on average (our mark is 25%), and 7 are too large in size; the changes between them are 79% off (mark 50%), and 37 of 49 go the right way. This missed our marks. The measurements disagree too: monoclinic ZrO2 has 3.45 J/m² by its heat of solution (Radha et al., 2009), and 1.93 by that of adsorbing water (Drazin and Castro, 2015). r²SCAN+rVV10's shifts of the outer atoms, against 18 from diffraction on TiO2, Al2O3, MgO and ZnO: 64% off on average (our mark is 40%), and 12 are too large in size; 16 of 18 have the right sign. This missed our marks. A search with twice the effort, from another seed, found a lower form, by over 0.02 J/m², in 0 of 40 bare films that keep their phase. The largest gain was 0.00 J/m², or 0% of their mean surface energy. The records give the forms so found, but a film with no such start may have missed as much."], "members": [{"member": "monoclinic (P2₁/c), (001)", "note": "It has left its phase, as it was cut."}, {"member": "polar orthorhombic (Pca2₁), (001)", "note": "It has left its phase, as it was cut. DFT relaxed no start in that phase."}, {"member": "polar orthorhombic (Pca2₁), (010)", "note": "It isn't the lowest form, as even at the crystal's own lattice a film that we count as having left this phase lies 0.38 J/m² lower in r²SCAN+rVV10.", "r²SCAN+rVV10": 2.286, "r²SCAN": 2.032, "PBEsol": 1.874, "LDA": 2.104, "one-shot HSE06": 1.884, "HSE06": 1.879}, {"member": "polar orthorhombic (Pca2₁), (100)", "note": "It has left its phase, as it was cut, and its middle fits the polar orthorhombic (Pmn2₁) crystal. The levels' k-mesh misses the film's lowest empty level, so its electron affinity and gap aren't given."}, {"member": "tetragonal (P4₂/nmc), (001)", "note": "It has left its phase, as it was cut."}, {"member": "tetragonal (P4₂/nmc), (110)", "note": "It keeps its phase only while its symmetry is held. It isn't the lowest form, as even at the crystal's own lattice a film that we count as having left this phase lies 0.75 J/m² lower in r²SCAN+rVV10.", "r²SCAN+rVV10": 2.43, "r²SCAN": 2.176, "PBEsol": 2.061, "LDA": 2.306, "one-shot HSE06": 2.025, "HSE06": 2.02}], "agreement": {"margin": 0.02, "all methods": {"on_each_member's_sign": {"agree": 2, "disagree": 0}, "on_each_pair's_order": {"agree": 1, "disagree": 0}}, "r²SCAN against r²SCAN+rVV10": {"on_each_member's_sign": {"agree": 2, "disagree": 0}, "on_each_pair's_order": {"agree": 1, "disagree": 0}, "mean_difference": -0.254, "mean_absolute_difference_as_percent_of_the_mean_size": 10.8, "mean_absolute_difference_in_changes_between_members_as_percent_of_their_mean_size": 0.0}, "PBEsol against r²SCAN+rVV10": {"on_each_member's_sign": {"agree": 2, "disagree": 0}, "on_each_pair's_order": {"agree": 1, "disagree": 0}, "mean_difference": -0.391, "mean_absolute_difference_as_percent_of_the_mean_size": 16.6, "mean_absolute_difference_in_changes_between_members_as_percent_of_their_mean_size": 29.9}, "LDA against r²SCAN+rVV10": {"on_each_member's_sign": {"agree": 2, "disagree": 0}, "on_each_pair's_order": {"agree": 1, "disagree": 0}, "mean_difference": -0.153, "mean_absolute_difference_as_percent_of_the_mean_size": 6.5, "mean_absolute_difference_in_changes_between_members_as_percent_of_their_mean_size": 40.3}, "one-shot HSE06 against r²SCAN+rVV10": {"on_each_member's_sign": {"agree": 2, "disagree": 0}, "on_each_pair's_order": {"agree": 1, "disagree": 0}, "mean_difference": -0.404, "mean_absolute_difference_as_percent_of_the_mean_size": 17.1, "mean_absolute_difference_in_changes_between_members_as_percent_of_their_mean_size": 2.1}, "HSE06 against r²SCAN+rVV10": {"on_each_member's_sign": {"agree": 2, "disagree": 0}, "on_each_pair's_order": {"agree": 1, "disagree": 0}, "mean_difference": -0.409, "mean_absolute_difference_as_percent_of_the_mean_size": 17.3, "mean_absolute_difference_in_changes_between_members_as_percent_of_their_mean_size": 2.1}}}, {"quantity": "the film's energy over the compound's usual crystal, in meV per cation", "methods_and_checks": ["Single points, in VASP unless another code is named, on r²SCAN+rVV10 structures that the learned potential PET-MAD searched, at 0 K with static nuclei. One-shot HSE06 is HSE06's energy and levels on r²SCAN+rVV10's orbitals, without self-consistency. r²SCAN+rVV10's bare surface energies, as means over Wulff shapes, against 17 measured on oxides, nearly all by calorimetry on powders: 28% off on average (our mark is 25%), and 7 are too large in size; the changes between them are 79% off (mark 50%), and 37 of 49 go the right way. This missed our marks. The measurements disagree too: monoclinic ZrO2 has 3.45 J/m² by its heat of solution (Radha et al., 2009), and 1.93 by that of adsorbing water (Drazin and Castro, 2015). r²SCAN+rVV10's shifts of the outer atoms, against 18 from diffraction on TiO2, Al2O3, MgO and ZnO: 64% off on average (our mark is 40%), and 12 are too large in size; 16 of 18 have the right sign. This missed our marks. A search with twice the effort, from another seed, found a lower form, by over 0.02 J/m², in 0 of 40 bare films that keep their phase. The largest gain was 0.00 J/m², or 0% of their mean surface energy. The records give the forms so found, but a film with no such start may have missed as much."], "members": [{"member": "monoclinic (P2₁/c), (001)", "note": "It has left its phase, as it was cut.", "r²SCAN+rVV10": 576.6, "r²SCAN": 479.3, "PBEsol": 448.5, "LDA": 545.3, "one-shot HSE06": 413.0, "HSE06": 412.1}, {"member": "polar orthorhombic (Pca2₁), (001)", "note": "It has left its phase, as it was cut. DFT relaxed no start in that phase.", "r²SCAN+rVV10": 649.1, "r²SCAN": 554.1, "PBEsol": 529.7, "LDA": 628.5, "one-shot HSE06": 488.8, "HSE06": 488.1}, {"member": "polar orthorhombic (Pca2₁), (010)", "note": "It isn't the lowest form, as even at the crystal's own lattice a film that we count as having left this phase lies 0.38 J/m² lower in r²SCAN+rVV10.", "r²SCAN+rVV10": 983.6, "r²SCAN": 896.1, "PBEsol": 829.8, "LDA": 912.7, "one-shot HSE06": 845.8, "HSE06": 844.0}, {"member": "polar orthorhombic (Pca2₁), (100)", "note": "It has left its phase, as it was cut, and its middle fits the polar orthorhombic (Pmn2₁) crystal. The levels' k-mesh misses the film's lowest empty level, so its electron affinity and gap aren't given.", "r²SCAN+rVV10": 605.5, "r²SCAN": 516.0, "PBEsol": 486.2, "LDA": 573.0, "one-shot HSE06": 459.6, "HSE06": 458.9}, {"member": "tetragonal (P4₂/nmc), (001)", "note": "It has left its phase, as it was cut.", "r²SCAN+rVV10": 576.7, "r²SCAN": 479.4, "PBEsol": 448.6, "LDA": 545.0, "one-shot HSE06": 415.2, "HSE06": 414.1}, {"member": "tetragonal (P4₂/nmc), (110)", "note": "It keeps its phase only while its symmetry is held. It isn't the lowest form, as even at the crystal's own lattice a film that we count as having left this phase lies 0.75 J/m² lower in r²SCAN+rVV10.", "r²SCAN+rVV10": 1113.8, "r²SCAN": 1030.3, "PBEsol": 971.2, "LDA": 1050.2, "one-shot HSE06": 977.2, "HSE06": 974.2}], "agreement": {"margin": 4.0, "all methods": {"on_each_member's_sign": {"agree": 6, "disagree": 0}, "on_each_pair's_order": {"agree": 14, "disagree": 0, "too_close_to_tell": 1}}, "r²SCAN against r²SCAN+rVV10": {"on_each_member's_sign": {"agree": 6, "disagree": 0}, "on_each_pair's_order": {"agree": 14, "disagree": 0, "too_close_to_tell": 1}, "mean_difference": -91.7, "mean_absolute_difference_as_percent_of_the_mean_size": 12.2, "mean_absolute_difference_in_changes_between_members_as_percent_of_their_mean_size": 2.6}, "PBEsol against r²SCAN+rVV10": {"on_each_member's_sign": {"agree": 6, "disagree": 0}, "on_each_pair's_order": {"agree": 14, "disagree": 0, "too_close_to_tell": 1}, "mean_difference": -132.0, "mean_absolute_difference_as_percent_of_the_mean_size": 17.6, "mean_absolute_difference_in_changes_between_members_as_percent_of_their_mean_size": 6.1}, "LDA against r²SCAN+rVV10": {"on_each_member's_sign": {"agree": 6, "disagree": 0}, "on_each_pair's_order": {"agree": 14, "disagree": 0, "too_close_to_tell": 1}, "mean_difference": -41.8, "mean_absolute_difference_as_percent_of_the_mean_size": 5.6, "mean_absolute_difference_in_changes_between_members_as_percent_of_their_mean_size": 8.8}, "one-shot HSE06 against r²SCAN+rVV10": {"on_each_member's_sign": {"agree": 6, "disagree": 0}, "on_each_pair's_order": {"agree": 14, "disagree": 0, "too_close_to_tell": 1}, "mean_difference": -151.0, "mean_absolute_difference_as_percent_of_the_mean_size": 20.1, "mean_absolute_difference_in_changes_between_members_as_percent_of_their_mean_size": 5.6}, "HSE06 against r²SCAN+rVV10": {"on_each_member's_sign": {"agree": 6, "disagree": 0}, "on_each_pair's_order": {"agree": 14, "disagree": 0, "too_close_to_tell": 1}, "mean_difference": -152.0, "mean_absolute_difference_as_percent_of_the_mean_size": 20.3, "mean_absolute_difference_in_changes_between_members_as_percent_of_their_mean_size": 5.3}}}, {"quantity": "the film's gap, in eV", "methods_and_checks": ["Single points, in VASP unless another code is named, on r²SCAN+rVV10 structures that the learned potential PET-MAD searched, at 0 K with static nuclei. One-shot HSE06 is HSE06's energy and levels on r²SCAN+rVV10's orbitals, without self-consistency. The crystals' ionisation energies in HSE06, one-shot or self-consistent, against 9 from photoemission on oxides and GaN: 7% off on average (our mark is 10%), and 3 are too large in size; the changes between them are 71% off (mark 50%), and 24 of 27 go the right way. This missed our marks. A search with twice the effort, from another seed, found a lower form, by over 0.02 J/m², in 0 of 40 bare films that keep their phase. The largest gain was 0.00 J/m², or 0% of their mean surface energy. The records give the forms so found, but a film with no such start may have missed as much. One-shot gaps are wider than self-consistent ones by 10% in TiO2, 32% in CeO2, and within 5% of them in our other compounds that had both."], "members": [{"member": "monoclinic (P2₁/c), (001)", "note": "It has left its phase, as it was cut.", "r²SCAN+rVV10": 5.18, "one-shot HSE06": 6.49, "HSE06": 6.36}, {"member": "polar orthorhombic (Pca2₁), (001)", "note": "It has left its phase, as it was cut. DFT relaxed no start in that phase.", "r²SCAN+rVV10": 4.94, "one-shot HSE06": 6.25, "HSE06": 6.11}, {"member": "polar orthorhombic (Pca2₁), (010)", "note": "It isn't the lowest form, as even at the crystal's own lattice a film that we count as having left this phase lies 0.38 J/m² lower in r²SCAN+rVV10.", "r²SCAN+rVV10": 4.26, "one-shot HSE06": 5.45, "HSE06": 5.33}, {"member": "polar orthorhombic (Pca2₁), (100)", "note": "It has left its phase, as it was cut, and its middle fits the polar orthorhombic (Pmn2₁) crystal. The levels' k-mesh misses the film's lowest empty level, so its electron affinity and gap aren't given."}, {"member": "tetragonal (P4₂/nmc), (001)", "note": "It has left its phase, as it was cut.", "r²SCAN+rVV10": 5.18, "one-shot HSE06": 6.48, "HSE06": 6.36}, {"member": "tetragonal (P4₂/nmc), (110)", "note": "It keeps its phase only while its symmetry is held. It isn't the lowest form, as even at the crystal's own lattice a film that we count as having left this phase lies 0.75 J/m² lower in r²SCAN+rVV10.", "r²SCAN+rVV10": 3.69, "one-shot HSE06": 4.86, "HSE06": 4.75}], "agreement": {"margin": 0.05, "all methods": {"on_each_member's_sign": {"agree": 5, "disagree": 0}, "on_each_pair's_order": {"agree": 9, "disagree": 0, "too_close_to_tell": 1}}, "one-shot HSE06 against r²SCAN+rVV10": {"on_each_member's_sign": {"agree": 5, "disagree": 0}, "on_each_pair's_order": {"agree": 9, "disagree": 0, "too_close_to_tell": 1}, "mean_difference": 1.26, "mean_absolute_difference_as_percent_of_the_mean_size": 27.0, "mean_absolute_difference_in_changes_between_members_as_percent_of_their_mean_size": 10.3}, "HSE06 against r²SCAN+rVV10": {"on_each_member's_sign": {"agree": 5, "disagree": 0}, "on_each_pair's_order": {"agree": 9, "disagree": 0, "too_close_to_tell": 1}, "mean_difference": 1.13, "mean_absolute_difference_as_percent_of_the_mean_size": 24.3, "mean_absolute_difference_in_changes_between_members_as_percent_of_their_mean_size": 9.0}}}, {"quantity": "the crystal's ionisation energy through the film's faces, as their mean, in eV", "methods_and_checks": ["Single points, in VASP unless another code is named, on r²SCAN+rVV10 structures that the learned potential PET-MAD searched, at 0 K with static nuclei. One-shot HSE06 is HSE06's energy and levels on r²SCAN+rVV10's orbitals, without self-consistency. The crystals' ionisation energies in HSE06, one-shot or self-consistent, against 9 from photoemission on oxides and GaN: 7% off on average (our mark is 10%), and 3 are too large in size; the changes between them are 71% off (mark 50%), and 24 of 27 go the right way. This missed our marks. A search with twice the effort, from another seed, found a lower form, by over 0.02 J/m², in 0 of 40 bare films that keep their phase. The largest gain was 0.00 J/m², or 0% of their mean surface energy. The records give the forms so found, but a film with no such start may have missed as much. One-shot gaps are wider than self-consistent ones by 10% in TiO2, 32% in CeO2, and within 5% of them in our other compounds that had both."], "members": [{"member": "monoclinic (P2₁/c), (001)", "note": "It has left its phase, as it was cut."}, {"member": "polar orthorhombic (Pca2₁), (001)", "note": "It has left its phase, as it was cut. DFT relaxed no start in that phase."}, {"member": "polar orthorhombic (Pca2₁), (010)", "note": "It isn't the lowest form, as even at the crystal's own lattice a film that we count as having left this phase lies 0.38 J/m² lower in r²SCAN+rVV10.", "r²SCAN+rVV10": 7.99, "one-shot HSE06": 8.75, "HSE06": 8.75}, {"member": "polar orthorhombic (Pca2₁), (100)", "note": "It has left its phase, as it was cut, and its middle fits the polar orthorhombic (Pmn2₁) crystal. The levels' k-mesh misses the film's lowest empty level, so its electron affinity and gap aren't given."}, {"member": "tetragonal (P4₂/nmc), (001)", "note": "It has left its phase, as it was cut."}, {"member": "tetragonal (P4₂/nmc), (110)", "note": "It keeps its phase only while its symmetry is held. It isn't the lowest form, as even at the crystal's own lattice a film that we count as having left this phase lies 0.75 J/m² lower in r²SCAN+rVV10.", "r²SCAN+rVV10": 8.44, "one-shot HSE06": 9.15, "HSE06": 9.19}], "agreement": {"margin": 0.05, "all methods": {"on_each_member's_sign": {"agree": 2, "disagree": 0}, "on_each_pair's_order": {"agree": 1, "disagree": 0}}, "one-shot HSE06 against r²SCAN+rVV10": {"on_each_member's_sign": {"agree": 2, "disagree": 0}, "on_each_pair's_order": {"agree": 1, "disagree": 0}, "mean_difference": 0.735, "mean_absolute_difference_as_percent_of_the_mean_size": 8.9, "mean_absolute_difference_in_changes_between_members_as_percent_of_their_mean_size": 11.1}, "HSE06 against r²SCAN+rVV10": {"on_each_member's_sign": {"agree": 2, "disagree": 0}, "on_each_pair's_order": {"agree": 1, "disagree": 0}, "mean_difference": 0.755, "mean_absolute_difference_as_percent_of_the_mean_size": 9.2, "mean_absolute_difference_in_changes_between_members_as_percent_of_their_mean_size": 2.2}}}, {"quantity": "the mean strain of the free lattice, in per cent", "methods_and_checks": ["Single points, in VASP unless another code is named, on r²SCAN+rVV10 structures that the learned potential PET-MAD searched, at 0 K with static nuclei. One-shot HSE06 is HSE06's energy and levels on r²SCAN+rVV10's orbitals, without self-consistency. It hasn't been checked against measurements. A search with twice the effort, from another seed, found a lower form, by over 0.02 J/m², in 0 of 40 bare films that keep their phase. The largest gain was 0.00 J/m², or 0% of their mean surface energy. The records give the forms so found, but a film with no such start may have missed as much."], "members": [{"member": "monoclinic (P2₁/c), (001)", "note": "It has left its phase, as it was cut.", "r²SCAN+rVV10": -0.92}, {"member": "polar orthorhombic (Pca2₁), (001)", "note": "It has left its phase, as it was cut. DFT relaxed no start in that phase.", "r²SCAN+rVV10": -1.36}, {"member": "polar orthorhombic (Pca2₁), (010)", "note": "It isn't the lowest form, as even at the crystal's own lattice a film that we count as having left this phase lies 0.38 J/m² lower in r²SCAN+rVV10.", "r²SCAN+rVV10": 0.4}, {"member": "polar orthorhombic (Pca2₁), (100)", "note": "It has left its phase, as it was cut, and its middle fits the polar orthorhombic (Pmn2₁) crystal. The levels' k-mesh misses the film's lowest empty level, so its electron affinity and gap aren't given.", "r²SCAN+rVV10": 0.63}, {"member": "tetragonal (P4₂/nmc), (001)", "note": "It has left its phase, as it was cut.", "r²SCAN+rVV10": 0.92}, {"member": "tetragonal (P4₂/nmc), (110)", "note": "It keeps its phase only while its symmetry is held. It isn't the lowest form, as even at the crystal's own lattice a film that we count as having left this phase lies 0.75 J/m² lower in r²SCAN+rVV10.", "r²SCAN+rVV10": -1.97}]}]}